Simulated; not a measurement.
{"material": "amorphous Si₉₅H₅ at 2.219 g/cm³", "family": "covalent amorphous films", "design": {"base": "Si", "second": "H", "second_percent": 5, "third": null, "third_percent": 0, "fourth": null, "fourth_percent": 0, "packing": 96}, "nominal_atomic_percent": {"H": 5.0, "Si": 95.0}, "method": "One cell of this glass, which learned potentials quenched from the melt and DFT then relaxed. One cell's values scatter about the glass's. Springs hindered gas molecules from forming while it was hot, and where there is Si they also hinder any O from bonding to C or H. The density is an input. So fast a quench leaves far more dangling bonds than a real film has, and the composition may really crystallise or unmix. VASP then calculated the cells in r²SCAN+rVV10 at one k-point, without spin. A cell counts as relaxed if no force is over 0.15 eV/Å. A learned potential proposes how the ions follow a strain or a field, and directions in which it slides are pinned. That can leave one cell's modulus a fifth too high. The moduli are Voigt's averages, an upper bound. Neighbours are counted within 0.4 Å of the sum of their covalent radii but not across four-membered rings, and their means are over the atoms other than hydrogen. The mean bond length averages each kind of bond's median, and leaves out bonds to hydrogen. The formation energy is from the elements' crystals and molecules, whose runs had their own cutoff and k-meshes, with no correction. The electrons' responses are plain r²SCAN's. The spectrum is of independent electrons on a finer mesh, with the empty bands raised by HSE06's shift. The index is at 633 nm, from ε∞ in a finite field, with that spectrum's dispersion. A defect's absorption can pull a cell's index below √ε∞.", "check_against_measurements": {"summary": "Against measurements on deposited films, at their measured densities, this method's mean error, and its root-mean-square error in a change, were: Young's modulus 15% high and 31% (9 cases, and 4 with no value); index 31% high and 76% (10 cases, and 7 with no value); dielectric constant κ 4% low and 23% (13 cases, and 1 with no value). Over amorphous materials of all sorts, they were 1% high and 2% for 50 bond lengths, and 1% high and 13% for 53 coordination numbers. The index did no better than predicting no change. No formation energy or thermal conductivity was compared.", "properties": {"Young's modulus": {"bar": "missed, with an error in a change of 31%, against a bar of 22% and 143% for predicting no change", "least_change_taken_as_resolved": "37%"}, "dielectric constant κ": {"bar": "missed, with an error in a change of 23%, against a bar of 15% and 40% for predicting no change", "least_change_taken_as_resolved": "27%"}, "mean bond length": {"bar": "missed, with an error in a change of 2.7% among films, against a bar of 2% and 22% for predicting no change", "least_change_taken_as_resolved": "4%"}, "mean coordination number": {"bar": "missed, with an error in a change of 13% (15% among films), against a bar of 10% and 69% for predicting no change", "least_change_taken_as_resolved": "17%"}}, "failed": {"refractive index": "an error in a change of 76%, against a bar of 3.5% and 18% for predicting no change"}}, "atoms_in_the_cell": {"H": 6, "Si": 100}, "density_g_per_cm3": 2.219, "youngs_modulus_gpa": 110.927, "mean_coordination": 3.98, "mean_bond_length_angstrom": 2.363, "formation_energy_ev_per_atom": 0.251, "pressure_gpa": -0.556, "bulk_modulus_gpa": 73.954, "shear_modulus_gpa": 44.37, "hse06_gap_between_levels_at_gamma_ev": 0.563, "failures": ["It gave no response to a field. Its ε∞ was very uneven or far too large, as a level in the gap can make it, and is left out."], "structure_from_the_learned_potential": {"cubic_cell_side_angstrom": 12.818, "positions_angstrom": {"H": [[12.665, 8.47, 10.304], [5.128, 0.129, 7.237], [6.245, 12.783, 9.237], [7.495, 9.461, 0.257], [7.281, 7.242, 4.118], [7.284, 12.549, 8.352]], "Si": [[2.39, 5.228, 4.277], [5.231, 0.084, 10.305], [4.367, 6.017, 8.22], [9.752, 9.468, 5.541], [1.379, 9.313, 2.702], [12.464, 0.894, 1.565], [4.67, 9.265, 1.059], [7.75, 10.051, 6.635], [1.464, 2.722, 8.949], [3.191, 2.653, 7.289], [1.276, 0.297, 3.907], [6.695, 1.348, 3.598], [7.452, 5.258, 10.657], [10.933, 8.025, 6.913], [3.471, 12.81, 4.662], [11.633, 10.042, 7.908], [7.415, 4.759, 2.474], [6.841, 3.422, 7.426], [8.019, 6.411, 8.544], [4.111, 6.761, 3.97], [3.019, 12.455, 0.93], [0.169, 11.437, 11.211], [9.934, 0.708, 12.161], [4.052, 10.49, 4.861], [3.806, 3.048, 12.4], [1.162, 2.321, 2.563], [12.495, 7.231, 5.352], [1.092, 7.946, 0.686], [5.266, 5.77, 2.144], [12.126, 0.141, 5.12], [10.647, 3.234, 9.647], [10.094, 2.566, 2.662], [4.456, 1.902, 3.67], [11.745, 10.764, 5.736], [9.187, 11.524, 2.639], [7.842, 2.512, 1.923], [2.074, 12.747, 11.58], [3.625, 8.962, 3.154], [11.007, 2.379, 0.502], [9.232, 1.313, 6.886], [8.809, 9.502, 10.287], [5.048, 5.739, 5.925], [6.846, 11.891, 3.112], [0.877, 4.749, 2.588], [6.464, 12.327, 12.232], [11.947, 3.995, 6.214], [10.299, 6.781, 8.734], [3.517, 9.304, 10.18], [10.594, 4.348, 4.247], [7.657, 2.339, 5.478], [10.282, 7.734, 10.96], [8.554, 2.561, 8.823], [2.057, 6.338, 8.124], [7.298, 2.88, 10.773], [10.777, 0.395, 3.237], [5.073, 2.408, 10.561], [11.785, 6.126, 3.339], [7.781, 1.491, 12.57], [4.044, 5.317, 0.124], [7.295, 8.644, 8.668], [11.69, 8.388, 0.066], [4.795, 3.675, 8.599], [9.395, 9.242, 3.263], [5.276, 7.82, 9.673], [8.58, 6.421, 1.211], [2.106, 8.675, 8.431], [5.729, 6.576, 11.673], [7.292, 5.509, 6.501], [7.175, 8.504, 3.306], [11.252, 12.73, 10.315], [1.038, 5.536, 6.121], [8.032, 10.544, 12.179], [3.691, 0.428, 6.925], [8.322, 4.484, 4.676], [10.493, 7.579, 1.968], [2.39, 10.025, 6.513], [3.285, 1.892, 1.607], [0.786, 4.932, 9.415], [9.337, 5.811, 11.928], [12.054, 10.686, 0.384], [12.182, 1.582, 8.941], [1.051, 11.594, 1.957], [1.856, 2.374, 11.252], [8.455, 12.048, 7.6], [3.311, 11.686, 9.844], [9.98, 11.161, 9.102], [11.034, 4.123, 11.797], [5.24, 11.537, 1.246], [2.874, 9.019, 12.401], [6.394, 7.575, 1.11], [11.521, 4.896, 8.368], [3.839, 3.668, 5.215], [1.704, 5.661, 0.557], [0.352, 9.686, 9.577], [0.629, 9.33, 4.958], [9.861, 11.508, 0.441], [0.547, 4.433, 11.694], [6.358, 10.228, 4.744], [2.026, 11.969, 7.869], [11.553, 1.701, 6.722]]}}, "structure_relaxed_by_dft": {"cubic_cell_side_angstrom": 12.818, "positions_angstrom": {"H": [[12.633, 8.464, 10.3], [5.111, 0.06, 7.206], [6.313, 12.81, 9.253], [7.565, 9.495, 0.338], [7.216, 7.228, 4.039], [7.218, 12.588, 8.203]], "Si": [[2.416, 5.236, 4.285], [5.249, 0.056, 10.282], [4.373, 5.998, 8.243], [9.743, 9.458, 5.512], [1.401, 9.223, 2.756], [12.242, 1.17, 1.688], [4.648, 9.261, 1.09], [7.742, 10.016, 6.626], [1.468, 2.719, 8.927], [3.188, 2.63, 7.267], [1.293, 0.29, 3.878], [6.708, 1.339, 3.597], [7.468, 5.243, 10.635], [10.9, 8.015, 6.902], [3.479, 12.8, 4.651], [11.59, 10.041, 7.913], [7.442, 4.744, 2.467], [6.844, 3.451, 7.423], [8.049, 6.411, 8.544], [4.153, 6.746, 3.985], [2.997, 12.427, 0.924], [0.168, 11.433, 11.193], [9.894, 0.702, 12.117], [4.04, 10.487, 4.893], [3.807, 3.044, 12.391], [1.179, 2.351, 2.614], [12.501, 7.221, 5.405], [1.106, 7.913, 0.702], [5.3, 5.754, 2.151], [12.172, 0.116, 5.129], [10.645, 3.26, 9.618], [10.158, 2.563, 2.713], [4.463, 1.907, 3.656], [11.732, 10.75, 5.737], [9.143, 11.528, 2.631], [7.889, 2.489, 1.914], [2.088, 12.731, 11.562], [3.658, 8.932, 3.2], [10.902, 2.434, 0.388], [9.249, 1.297, 6.871], [8.795, 9.505, 10.306], [5.086, 5.736, 5.947], [6.82, 11.887, 3.108], [0.879, 4.779, 2.608], [6.456, 12.318, 12.238], [11.983, 3.995, 6.2], [10.318, 6.808, 8.755], [3.521, 9.31, 10.186], [10.616, 4.365, 4.255], [7.657, 2.33, 5.488], [10.319, 7.78, 10.974], [8.564, 2.563, 8.8], [2.071, 6.339, 8.125], [7.317, 2.856, 10.759], [10.703, 0.372, 3.328], [5.085, 2.387, 10.556], [11.798, 6.165, 3.371], [7.757, 1.474, 12.572], [4.063, 5.301, 0.164], [7.286, 8.636, 8.686], [11.71, 8.418, 0.111], [4.784, 3.658, 8.598], [9.37, 9.235, 3.234], [5.273, 7.832, 9.689], [8.597, 6.401, 1.218], [2.099, 8.671, 8.441], [5.748, 6.553, 11.666], [7.34, 5.531, 6.487], [7.138, 8.524, 3.273], [11.226, 12.726, 10.281], [1.062, 5.521, 6.124], [8.064, 10.561, 12.218], [3.673, 0.395, 6.925], [8.337, 4.465, 4.669], [10.5, 7.574, 1.975], [2.378, 10.053, 6.546], [3.266, 1.881, 1.585], [0.782, 4.921, 9.384], [9.333, 5.852, 11.911], [12.115, 10.741, 0.426], [12.175, 1.59, 8.943], [1.109, 11.471, 2.019], [1.864, 2.36, 11.238], [8.43, 12.041, 7.55], [3.315, 11.678, 9.799], [9.927, 11.166, 9.084], [11.041, 4.2, 11.748], [5.222, 11.52, 1.235], [2.842, 9.112, 12.434], [6.413, 7.538, 1.074], [11.511, 4.921, 8.336], [3.864, 3.677, 5.217], [1.71, 5.634, 0.551], [0.319, 9.68, 9.565], [0.637, 9.308, 5.005], [9.916, 11.55, 0.461], [0.565, 4.415, 11.669], [6.333, 10.222, 4.739], [1.926, 12.021, 7.875], [11.572, 1.701, 6.714]]}}, "run_times": ["melt and quenches on learned NEPs in LAMMPS, and an anneal on PET-MAD-S 1.6, 6 runs (101 to 106 atoms): 5,113 to 5,543 s each on 4 vCPUs (AMD EPYC).", "r²SCAN+rVV10 relaxation in VASP, 6 runs (101 to 106 atoms): 235 to 484 s each on 16 vCPUs (AMD EPYC).", "r²SCAN response to a field in VASP, 3 runs (101 to 106 atoms): 1,505 to 1,622 s each on 16 vCPUs (AMD EPYC).", "r²SCAN+rVV10 force constants in VASP, 3 runs (101 to 106 atoms): 418 to 585 s each on 16 vCPUs (AMD EPYC).", "r²SCAN+rVV10 elastic constants in VASP, 6 runs (101 to 106 atoms): 515 to 1,047 s each on 16 vCPUs (AMD EPYC).", "HSE06 levels in VASP, 4 runs (101 to 106 atoms): 76 to 263 s each on 16 vCPUs (AMD EPYC, Intel Xeon).", "r²SCAN optical spectrum in VASP, 4 runs (101 to 106 atoms): 217 to 575 s each on 16 vCPUs (AMD EPYC, Intel Xeon).", "r²SCAN response to a field in VASP, with no result: 60 s on 16 vCPUs (AMD EPYC)."]}